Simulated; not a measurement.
{"material": "amorphous SiO₂/largely crystalline HfO₂ with an oxide layer of 75% Sr and 25% Te", "family": "dipole layers between amorphous silica and largely crystalline hafnia", "design": {"dopant": "Te", "codopant": "Sr", "share": 75}, "added_cations_1e14_per_cm2": {"Sr": 5.44, "Te": 1.81}, "method": "Learned potentials made this structure. NEP89 quenched the two films, and PET-MAD relaxed them, and then, with every mass set to 25 u, melted the middle of the stack at 5000 K, held it at 3200 K for 4.5 ps, cooled it to 1400 K in 9 ps and then to 100 K, and relaxed it. r²SCAN at 500 eV (PAW, Γ point, dipole correction) then relaxed it for up to 12 steps, towards 0.12 eV/Å. Atoms tagged 0 stayed where the potentials put them, and those tagged 2 moved as one body. The undoped stacks' and crystalline oxides' values were calculated beforehand in the DFT code, with the same PAW files. A threshold shift is the vacuum step of a blank, which is the same stack with a layer of HfO₂, less this stack's.", "check_against_measurements": "This method missed its check: for six elements, differences between mean shifts were 0.32 V off, where 0.25 was allowed and predicting no change gives 0.44. That supports a large change's direction, and not its size. The other quantities are unchecked. Measured with Sr alone, in other stacks: the most negative of five caps of unknown dose (Kirsch et al., Applied Physics Letters, 2008), whose shifts were 0.25 to 0.6 V in size (Sivasubramani et al., VLSI Symposium 2007). No measured shift was compared for Te.", "limits": "There is no silicon channel, gate metal or fixed charge, and the layer was put at the interface by hand. The potentials have no explicit long-range electrostatics. PET-MAD's energies favour large dipoles more than r²SCAN's do, so it probably exaggerates differences between layers. The slab's free faces can set its gap. The melt's height is fixed by an assumed volume for each oxide, which the added thickness mostly repeats.", "note": "This is one small glass. Its step scatters from glass to glass by 0.6 to 1.2 V, depending on the layer, so only the mean of many is a prediction. A state's shares are as the DFT code divides it among the atoms, and another division would give other shares.", "zero_of_the_shifts": "The blank only adds HfO₂ to HfO₂, which should shift nothing, yet its vacuum step lies 0.26 ± 0.05 V from that of the stack with no layer, for an unknown cause. So the zero of these shifts is unsure by about that much, and those from the blank were mostly more negative than the measured ones.", "threshold_shift_of_all_cells_V": {"mean": -1.175, "standard_error": 0.09, "cells": 128, "mean_from_the_stack_with_no_layer": -0.911}, "r2SCAN": {"vacuum_step_hafnia_less_silica_eV": -1.181, "slab_gap_eV": 3.608, "highest_filled_state_shares": {"O": 0.94, "Si": 0.04, "Hf": 0.0, "Sr": 0.01, "Te": 0.0}, "lowest_empty_state_shares": {"O": 0.45, "Si": 0.02, "Hf": 0.02, "Sr": 0.14, "Te": 0.38}, "threshold_shift_V": 0.23, "largest_force_left_eV_per_angstrom": 0.079, "dopants": {"Sr": {"effective_coordination_number": 5.38, "oxygen_bond_angstrom": 2.489, "share_of_its_oxygens_on_Si": 0.24, "share_of_its_oxygens_on_Hf": 0.72}, "Te": {"effective_coordination_number": 3.2, "oxygen_bond_angstrom": 1.915, "share_of_its_oxygens_on_Si": 0.29, "share_of_its_oxygens_on_Hf": 0.43}}, "Si_O_Si_bridges": 45, "oxygens_on_one_Si": 6, "O_O_bonds": 0}, "structure_from_the_learned_potentials": {"cell_angstrom": [10.5, 10.5, 29.0], "elements": "O O O O Si O O Si O O O Si O O Si O O Si O O O O O O O O O O Si O Si O Si O O Si O Si O O O O Si O Si O O Si O O Si Si Si O O Si O O O O O Si Si O Si Si O Si Si Si O O O O O O O O O O Hf Hf Hf Hf Hf O Hf O O Hf Hf O O O O O O O O Hf O O O Hf Hf O Hf O O Hf Hf O Hf O O Hf O O O O O O Hf O O Hf Hf Hf O O Hf Hf Hf O Hf O O O O O O O O O Sr Sr Sr Sr O O O O O O Sr O Te O Te O O Sr", "tags": "010000101011000010001100101101100111011101101010101010001111111000110110212121212221211122121222221122121221111222212111122112112111222211111221111111111111111111", "positions_angstrom": [[1.927, 1.31, 7.474], [7.33, 9.236, 12.531], [3.949, 4.829, 5.703], [0.362, 1.265, 5.353], [1.901, 1.433, 5.841], [4.692, 8.739, 5.219], [4.2, 5.4, 12.513], [2.369, 4.428, 5.833], [0.511, 2.026, 12.211], [0.579, 6.617, 7.276], [8.686, 5.648, 11.394], [5.025, 6.803, 12.688], [9.398, 4.539, 7.054], [5.057, 4.369, 7.903], [8.849, 8.543, 5.898], [2.846, 0.21, 5.326], [0.638, 9.352, 12.059], [0.757, 1.27, 8.59], [10.086, 7.746, 5.177], [2.122, 8.178, 5.698], [8.955, 0.635, 11.755], [6.453, 4.804, 10.139], [7.41, 8.107, 5.266], [7.438, 3.297, 8.279], [4.315, 3.094, 13.99], [5.612, 6.641, 6.512], [4.815, 8.339, 9.732], [2.308, 8.534, 10.259], [5.364, 5.053, 6.472], [0.684, 4.458, 11.497], [3.445, 4.029, 12.959], [6.166, 9.104, 7.337], [8.04, 3.655, 6.802], [1.1, 2.522, 9.649], [10.265, 5.137, 9.302], [8.738, 8.246, 9.102], [9.86, 1.13, 7.786], [9.351, 2.151, 12.095], [2.189, 4.276, 13.96], [9.051, 3.167, 10.858], [2.357, 2.89, 5.279], [7.996, 9.519, 9.873], [7.276, 6.076, 10.67], [6.804, 4.389, 5.991], [1.378, 2.995, 11.192], [1.598, 4.3, 7.288], [3.99, 0.066, 11.022], [5.981, 8.136, 6.029], [6.479, 0.791, 11.179], [1.528, 5.65, 5.078], [5.172, 0.983, 10.251], [9.491, 1.085, 6.198], [6.031, 3.703, 9.039], [8.904, 10.156, 5.747], [3.611, 9.394, 7.525], [0.962, 7.053, 5.759], [4.093, 8.12, 12.212], [10.194, 8.153, 9.798], [7.729, 7.012, 9.441], [0.798, 10.498, 9.567], [5.178, 2.566, 9.858], [7.701, 10.246, 11.29], [3.739, 8.924, 10.835], [8.875, 8.168, 7.472], [4.966, 9.235, 8.416], [0.256, 5.11, 7.792], [6.334, 6.782, 11.752], [9.765, 4.646, 10.74], [3.306, 9.262, 5.925], [0.801, 9.156, 10.507], [5.302, 0.262, 8.845], [8.444, 2.309, 5.978], [2.574, 6.657, 23.86], [2.556, 0.254, 20.32], [2.57, 1.408, 23.863], [4.084, 0.357, 18.168], [6.072, 9.097, 23.919], [8.164, 3.375, 18.887], [4.319, 1.447, 21.909], [2.564, 7.244, 15.501], [9.573, 5.286, 22.388], [4.322, 2.7, 23.493], [0.823, 7.949, 23.49], [9.56, 4.581, 18.028], [7.821, 7.95, 23.49], [0.918, 5.801, 18.226], [0.727, 7.076, 19.821], [9.56, 0.777, 20.075], [7.821, 1.45, 21.908], [0.822, 2.699, 23.491], [0.929, 1.59, 19.735], [2.573, 9.097, 23.922], [1.06, 8.294, 18.042], [0.824, 4.171, 22.102], [0.818, 1.448, 21.907], [2.573, 3.848, 23.92], [9.571, 6.654, 23.861], [7.82, 6.699, 21.906], [2.593, 0.653, 14.934], [2.61, 9.478, 18.65], [6.07, 6.656, 23.86], [9.572, 3.845, 23.914], [2.54, 8.094, 20.153], [2.575, 0.036, 22.394], [0.883, 7.148, 16.363], [6.072, 1.407, 23.863], [6.072, 5.286, 22.39], [2.774, 2.752, 19.766], [9.626, 5.554, 20.172], [7.854, 6.906, 19.859], [4.351, 1.427, 19.81], [7.822, 9.422, 22.103], [6.072, 0.036, 22.393], [9.573, 9.094, 23.914], [6.073, 3.848, 23.917], [7.665, 1.544, 19.636], [4.32, 6.697, 21.904], [8.521, 0.053, 14.859], [7.87, 5.864, 18.098], [0.533, 2.52, 15.156], [5.992, 3.943, 16.594], [4.322, 4.17, 22.103], [4.322, 7.948, 23.49], [6.021, 9.813, 15.228], [2.892, 3.599, 16.824], [7.823, 2.7, 23.491], [2.582, 2.579, 15.173], [6.306, 4.391, 18.425], [4.322, 9.42, 22.104], [2.54, 5.567, 20.271], [2.413, 4.333, 18.628], [4.339, 6.914, 19.719], [9.574, 0.035, 22.391], [0.826, 9.422, 22.104], [2.573, 5.285, 22.39], [7.822, 4.172, 22.102], [6.072, 0.305, 20.268], [6.127, 5.499, 20.273], [7.636, 0.684, 17.894], [9.434, 8.121, 19.596], [6.17, 7.941, 19.622], [9.573, 1.403, 23.863], [0.821, 6.696, 21.906], [5.783, 2.712, 19.38], [5.956, 9.476, 17.831], [6.96, 2.032, 15.468], [9.67, 9.866, 17.641], [4.316, 5.507, 15.773], [10.402, 5.342, 16.128], [1.185, 0.466, 18.162], [8.716, 2.602, 13.512], [5.368, 7.112, 14.209], [3.997, 8.103, 18.059], [2.922, 3.17, 11.64], [0.363, 10.484, 14.047], [10.248, 8.5, 15.606], [7.557, 9.015, 14.454], [8.806, 3.5, 16.225], [9.903, 3.985, 14.743], [0.497, 3.288, 18.702], [4.32, 5.344, 18.363], [3.755, 9.1, 14.56]]}, "structure_after_r2SCAN": {"cell_angstrom": [10.5, 10.5, 29.0], "elements": "O O O O Si O O Si O O O Si O O Si O O Si O O O O O O O O O O Si O Si O Si O O Si O Si O O O O Si O Si O O Si O O Si Si Si O O Si O O O O O Si Si O Si Si O Si Si Si O O O O O O O O O O Hf Hf Hf Hf Hf O Hf O O Hf Hf O O O O O O O O Hf O O O Hf Hf O Hf O O Hf Hf O Hf O O Hf O O O O O O Hf O O Hf Hf Hf O O Hf Hf Hf O Hf O O O O O O O O O Sr Sr Sr Sr O O O O O O Sr O Te O Te O O Sr", "tags": "010000101011000010001100101101100111011101101010101010001111111000110110212121212221211122121222221122121221111222212111122112112111222211111221111111111111111111", "positions_angstrom": [[1.927, 1.31, 7.474], [7.448, 9.244, 12.554], [3.949, 4.829, 5.703], [0.362, 1.265, 5.353], [1.901, 1.433, 5.841], [4.692, 8.739, 5.219], [4.288, 5.398, 12.511], [2.369, 4.428, 5.833], [0.587, 2.012, 12.162], [0.579, 6.617, 7.276], [8.719, 5.66, 11.384], [5.109, 6.814, 12.639], [9.398, 4.539, 7.054], [5.057, 4.369, 7.903], [8.849, 8.543, 5.898], [2.846, 0.21, 5.326], [0.566, 9.308, 12.019], [0.757, 1.27, 8.59], [10.086, 7.746, 5.177], [2.122, 8.178, 5.698], [8.981, 0.67, 11.664], [6.476, 4.775, 10.149], [7.41, 8.107, 5.266], [7.438, 3.297, 8.279], [4.435, 3.062, 13.899], [5.612, 6.641, 6.512], [4.805, 8.325, 9.717], [2.307, 8.513, 10.278], [5.364, 5.053, 6.472], [0.737, 4.465, 11.49], [3.535, 4.007, 12.909], [6.166, 9.104, 7.337], [8.04, 3.655, 6.802], [1.114, 2.532, 9.621], [10.292, 5.138, 9.304], [8.744, 8.222, 9.091], [9.86, 1.13, 7.786], [9.421, 2.147, 12.075], [2.306, 4.232, 13.946], [9.102, 3.182, 10.859], [2.357, 2.89, 5.279], [7.988, 9.47, 9.874], [7.315, 6.054, 10.63], [6.804, 4.389, 5.991], [1.43, 3.007, 11.155], [1.598, 4.3, 7.288], [3.984, 0.048, 11.014], [5.981, 8.136, 6.029], [6.473, 0.725, 11.203], [1.528, 5.65, 5.078], [5.184, 0.963, 10.265], [9.491, 1.085, 6.198], [6.034, 3.694, 9.038], [8.904, 10.156, 5.747], [3.611, 9.394, 7.525], [0.962, 7.053, 5.759], [4.129, 8.105, 12.208], [10.212, 8.137, 9.749], [7.771, 6.952, 9.378], [0.823, 10.492, 9.556], [5.212, 2.545, 9.865], [7.74, 10.23, 11.284], [3.744, 8.904, 10.835], [8.875, 8.168, 7.472], [4.966, 9.235, 8.416], [0.256, 5.11, 7.792], [6.37, 6.827, 11.648], [9.809, 4.657, 10.748], [3.306, 9.262, 5.925], [0.798, 9.138, 10.479], [5.314, 0.253, 8.854], [8.444, 2.309, 5.978], [2.879, 6.9, 23.726], [2.863, 0.452, 20.179], [2.875, 1.651, 23.729], [4.381, 0.574, 18.024], [6.377, 9.34, 23.784], [8.456, 3.577, 18.809], [4.624, 1.69, 21.774], [2.827, 7.274, 15.377], [9.878, 5.529, 22.254], [4.627, 2.943, 23.358], [1.128, 8.192, 23.356], [9.849, 4.732, 17.912], [8.126, 8.193, 23.356], [1.194, 5.971, 18.101], [1.04, 7.275, 19.68], [9.863, 0.962, 19.97], [8.126, 1.693, 21.774], [1.127, 2.942, 23.357], [1.231, 1.771, 19.608], [2.878, 9.341, 23.788], [1.391, 8.456, 17.876], [1.129, 4.414, 21.968], [1.123, 1.692, 21.772], [2.878, 4.092, 23.786], [9.876, 6.897, 23.726], [8.124, 6.942, 21.772], [2.815, 0.616, 14.926], [2.912, 9.678, 18.5], [6.375, 6.899, 23.726], [9.877, 4.088, 23.78], [2.85, 8.307, 20.009], [2.88, 0.279, 22.259], [1.159, 7.225, 16.243], [6.377, 1.65, 23.729], [6.377, 5.529, 22.255], [3.069, 2.953, 19.663], [9.927, 5.767, 20.052], [8.163, 7.089, 19.718], [4.65, 1.632, 19.676], [8.127, 9.666, 21.968], [6.377, 0.279, 22.259], [9.878, 9.337, 23.78], [6.378, 4.091, 23.783], [7.971, 1.746, 19.527], [4.625, 6.94, 21.769], [8.776, 0.046, 14.788], [8.176, 6.032, 17.955], [0.755, 2.491, 15.137], [6.292, 4.055, 16.483], [4.627, 4.414, 21.969], [4.627, 8.191, 23.356], [6.352, 9.742, 15.242], [3.18, 3.626, 16.768], [8.127, 2.943, 23.357], [2.803, 2.538, 15.171], [6.593, 4.58, 18.295], [4.627, 9.664, 21.97], [2.832, 5.782, 20.129], [2.7, 4.506, 18.517], [4.635, 7.11, 19.568], [9.879, 0.279, 22.257], [1.131, 9.665, 21.97], [2.878, 5.528, 22.256], [8.127, 4.415, 21.967], [6.37, 0.511, 20.13], [6.418, 5.704, 20.129], [7.962, 0.9, 17.773], [9.735, 8.306, 19.417], [6.478, 8.123, 19.495], [9.877, 1.647, 23.729], [1.126, 6.94, 21.772], [6.084, 2.91, 19.257], [6.272, 9.69, 17.771], [7.298, 2.075, 15.498], [9.972, 10.024, 17.492], [4.555, 5.47, 15.608], [10.761, 5.374, 15.988], [1.475, 0.65, 18.032], [8.87, 2.609, 13.515], [5.562, 7.118, 14.127], [4.311, 8.306, 17.913], [2.981, 3.182, 11.585], [0.602, 10.502, 13.967], [10.478, 8.546, 15.5], [7.866, 8.978, 14.425], [9.103, 3.606, 16.164], [10.204, 3.996, 14.671], [0.788, 3.468, 18.606], [4.602, 5.522, 18.213], [4.091, 9.128, 14.59]]}, "run_times": ["melt and quench of 2 cells with the learned potential PET-MAD, 64 runs (162 atoms): 2,706 to 5,179 s each on 4 vCPUs (AMD EPYC, Intel Xeon).", "r²SCAN relaxation, 128 runs (162 atoms): 121 to 1,333 s each on 16 vCPUs (AMD EPYC, Intel Xeon).", "HSE06 single point, 4 runs (162 atoms): 609 to 1,243 s each on 16 vCPUs (AMD EPYC, Intel Xeon)."]}